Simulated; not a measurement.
{"formula": "Sr3Al2NbO9", "space_group": "P-3m1", "property": "surface energy and work function", "of": {"face": "(0 0 0 1)", "terminations": ["Al, with SrO3 at 1.08 Å beneath it as cut", "SrO3, with Nb at 1.16 Å beneath it as cut"]}, "method": {"name": "r²SCAN on a slab", "program": "dft", "known_error": "In our r²SCAN tests on four faces of Fe and Ni, work functions were 0.25 to 1.0 eV too low, and Fe's mean surface energy matched measurement; other magnets' are untested."}, "notes": ["The slab was started in the crystal's magnetic order, and no other was tried at the face.", "The surface stress is rough: in our test on one face of a metal, it went from 0.8 to 1.9 N/m with the mesh and the thickness.", "The cut breaks 23.3 Sr–O (2.69 to 2.73 Å) and 11.6 Al–O (1.91 Å) bonds per nm², for the two new faces together.", "The slab's two sides differ, so its energy and stress are their means, and any pair of numbers is in the order of the terminations.", "The slab is bare and stoichiometric. A learned potential (PET-OMat) chose its cut and starting positions, from which r²SCAN relaxed it, with its middle held. A reconstruction may have been missed, and no other thickness was tried.", "The remaining notes are on the crystal's structure and ground state.", "r²SCAN can give a metal moments that are too large, or that the real one lacks, and can choose the wrong order."], "caution": "The crystal's structure or ground state is in some doubt; see the notes after the results.", "structure": {"cell": {"a": 5.453, "c": 6.724}, "sites": [["Sr", "1a", 0, 0, 0], ["Sr", "2d", "1/3", "2/3", 0.3239], ["Al", "2d", "1/3", "2/3", 0.8394], ["Nb", "1b", 0, 0, 0.5], ["O", "3e", 0.5, 0, 0], ["O", "6i", 0.1701, 0.8299, 0.671]], "relaxed_in": "r²SCAN", "starting_structure": "a calculated one from the Alexandria database", "slab": {"atoms": 30, "thickness_A": 13.4, "surface_cell": {"a": 5.45, "b": 5.45, "gamma": 120.0}}}, "values": {"mean_surface_energy_J_per_m2": 1.94, "work_function_eV": [1.96, 5.59], "mean_tensile_surface_stress_averaged_over_directions_N_per_m": -1.1, "outer_atoms_move_out_from_slab_middle_A": [{"Al": -0.62}, {"O": 0.06, "Sr": 0.02}]}, "ground_state": {"method": "r²SCAN", "program": "dft", "energy_above_hull_meV_per_atom": 36, "magnetic_order": "antiferromagnetic", "kind_of_order_is_decided_in_this_method": false}, "notes_on_the_results": {"notes": ["Another cut of this face gives 1.79 J/m², as the mean of its two sides.", "Another cut of this face gives 1.72 J/m².", "The remaining notes are on the crystal's structure and ground state.", "The magnetic order is undecided, since the lowest states are too close to rank with confidence.", "The ground state's Fermi level lies about 0.3 eV below a gap of about 3.4 eV, with 2 holes between them for every 30 atoms. The crystal's carriers and moments are those of holes in its anions' p bands. A functional without exact exchange spreads such holes too far, and so can a hybrid on the same symmetric structure. A real crystal would probably trap them, on single anions or in bonds between two, and not be a magnetic metal."]}, "run_times": {"this_property": ["The learned potential PET-OMat, first guess at the structure, which DFT may not use (30 atoms): 10 s on 4 vCPUs (AMD EPYC).", "The learned potential PET-OMat, screening and relaxations of candidate slabs, 4 runs: from 2.4 min (at most 96 atoms, 1 face) to 16 min (at most 200 atoms, 7 faces) on 16 vCPUs (AMD EPYC), summing to 27 min.", "r²SCAN relaxation in a fixed cell, 5 runs (spin-polarised, cell with vacuum): from 58 s (30 atoms, 49 k-points, 9 steps) to 26 min (60 atoms, 28 k-points, 21 steps) on 16 vCPUs, summing to 41 min.", "r²SCAN single point, 9 runs (spin-polarised): from 17 s (30 atoms, 100 k-points, cell with vacuum) to 8.0 min (90 atoms, 50 k-points, cell with vacuum) on 16 vCPUs, summing to 32 min.", "Together these used 27 vCPU-hours.", "These runs were for 5 cuts of its faces together."]}}